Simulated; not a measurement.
{"formula": "KSi", "space_group": "I4_1/acd", "property": "electronic permittivity and Born charges", "method": {"name": "HSE06 perturbation theory, with the ions held, on the structure from r²SCAN", "program": "dft", "known_error": "In our tests of HSE06 on 19 crystals without moments, the electronic permittivity was typically 2% from the measured one, and at worst 35% too low."}, "notes": ["The indices and the reflectance, at normal incidence, hold well below the gap and above the vibrations, and the polarisability is by Clausius and Mossotti's relation. A single permittivity is a mean over directions, and the single index and the reflectance follow from the mean electronic permittivity. The principal indices are listed lowest first, and the birefringence is their spread.", "Tensors have x along a and y in the plane of a and b, and a Born tensor is that of the atom at its site's listed position, with a row for each direction of the field. An element's sites are numbered in the structure's order.", "The structure's stability wasn't tested in HSE06.", "The remaining notes are on the crystal's structure and ground state.", "A real form can lie above another if it is made at high pressure or temperature. DFT can also misrank two forms, as r²SCAN puts rutile above anatase, and hcp Co above bcc.", "The gap in r²SCAN is typically 20 to 30% too narrow, by our tests."], "caution": "Some of these results are doubtful; see the notes after them.", "structure": {"origin_choice": 2, "cell": {"a": 10.585, "c": 17.207}, "sites": [["K", "16e", 0.1427, 0, 0.25], ["K", "16f", 0.1221, 0.3721, 0.125], ["Si", "32g", 0.0614, 0.1531, 0.4242]], "relaxed_in": "r²SCAN", "starting_structure": "a calculated one from the Materials Project"}, "values": {"electronic_permittivity": 6.09, "refractive_index": 2.47, "principal_refractive_indices": [2.463, 2.463, 2.48], "birefringence": 0.018, "reflectance_below_the_gap": 0.179, "electronic_polarisability_Å3_per_formula_unit": 9.05, "electronic_permittivity_tensor": [[6.06, 0, 0], [0, 6.06, 0], [0, 0, 6.15]], "born_charges_e": [{"site": "K1", "mean": 1.12, "tensor": [[1.1, 0, 0], [0, 1.29, 0.31], [0, 0.36, 0.97]]}, {"site": "K2", "mean": 1.15, "tensor": [[1.1, -0.25, -0.04], [-0.25, 1.1, 0.04], [0.01, -0.01, 1.27]]}, {"site": "Si", "mean": -1.14, "tensor": [[-1.08, 0.41, -0.43], [0.27, -1.21, 0.3], [-0.4, 0.33, -1.12]]}]}, "ground_state": {"method": "r²SCAN", "program": "dft", "energy_above_hull_meV_per_atom": 15, "magnetic_order": "none"}, "notes_on_the_results": {"notes": ["Those differ slightly, which adds to the error of any difference between the runs, and can by itself fail a check.", "The field's k-mesh was a little too coarse. So HSE06's response is corrected by two thirds of the change that r²SCAN shows from that mesh to a converged one, since HSE06's electronic permittivity changed by about that share in our tests. Uncorrected, the mean electronic permittivity is 6.00.", "The remaining notes are on the crystal's structure and ground state.", "The crystal lies 15 meV per atom above another structure of this formula, a measured one (COD 8102921) in space group P-43n."]}, "run_times": {"this_property": ["HSE06 single point (32 atoms, 9 k-points): 41 s on 16 vCPUs (Intel Xeon).", "HSE06 DFPT permittivity and Born charges with their ground state, 2 runs (32 atoms): 31 min (9 k-points) and 96 min (16 k-points) on 32 vCPUs (Intel Xeon).", "r²SCAN DFPT permittivity and Born charges with their ground state, 2 runs (32 atoms): 2.7 min (9 k-points) and 5.3 min (16 k-points) on 16 vCPUs (Intel Xeon).", "r²SCAN DFPT permittivity and Born charges with their ground state (32 atoms, 16 k-points, further k-points of its own for the field's response): 38 s on 16 vCPUs (AMD EPYC).", "Together these used 70 vCPU-hours."]}}